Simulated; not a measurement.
{"material": "amorphous SiO₂/largely crystalline HfO₂ with an oxide layer of 75% Lu and 25% La", "family": "dipole layers between amorphous silica and largely crystalline hafnia", "design": {"dopant": "La", "codopant": "Lu", "share": 75}, "added_cations_1e14_per_cm2": {"La": 1.81, "Lu": 5.44}, "method": "Learned potentials made this structure. NEP89 quenched the two films, and PET-MAD relaxed them, and then, with every mass set to 25 u, melted the middle of the stack at 5000 K, held it at 3200 K for 4.5 ps, cooled it to 1400 K in 9 ps and then to 100 K, and relaxed it. r²SCAN at 500 eV (PAW, Γ point, dipole correction) then relaxed it for up to 12 steps, towards 0.12 eV/Å. Atoms tagged 0 stayed where the potentials put them, and those tagged 2 moved as one body. The undoped stacks' and crystalline oxides' values were calculated beforehand in the DFT code, with the same PAW files. A threshold shift is the vacuum step of a blank, which is the same stack with a layer of HfO₂, less this stack's.", "check_against_measurements": "This method missed its check: for six elements, differences between mean shifts were 0.32 V off, where 0.25 was allowed and predicting no change gives 0.44. That supports a large change's direction, and not its size. The other quantities are unchecked. No measured shift was compared for Lu.", "limits": "There is no silicon channel, gate metal or fixed charge, and the layer was put at the interface by hand. The potentials have no explicit long-range electrostatics. PET-MAD's energies favour large dipoles more than r²SCAN's do, so it probably exaggerates differences between layers. The slab's free faces can set its gap. The melt's height is fixed by an assumed volume for each oxide, which the added thickness mostly repeats.", "note": "This is one small glass. Its step scatters from glass to glass by 0.6 to 1.2 V, depending on the layer, so only the mean of many is a prediction. A state's shares are as the DFT code divides it among the atoms, and another division would give other shares.", "zero_of_the_shifts": "The blank only adds HfO₂ to HfO₂, which should shift nothing, yet its vacuum step lies 0.26 ± 0.05 V from that of the stack with no layer, for an unknown cause. So the zero of these shifts is unsure by about that much, and those from the blank were mostly more negative than the measured ones.", "threshold_shift_of_all_cells_V": {"mean": -0.294, "standard_error": 0.073, "cells": 128, "mean_from_the_stack_with_no_layer": -0.029}, "r2SCAN": {"vacuum_step_hafnia_less_silica_eV": -1.093, "slab_gap_eV": 3.951, "highest_filled_state_shares": {"O": 0.92, "Si": 0.0, "Hf": 0.05, "La": 0.0, "Lu": 0.03}, "lowest_empty_state_shares": {"O": 0.43, "Si": 0.0, "Hf": 0.56, "La": 0.0, "Lu": 0.01}, "threshold_shift_V": -0.052, "largest_force_left_eV_per_angstrom": 0.078, "dopants": {"La": {"effective_coordination_number": 3.94, "oxygen_bond_angstrom": 2.369, "share_of_its_oxygens_on_Si": 0.67, "share_of_its_oxygens_on_Hf": 0.0}, "Lu": {"effective_coordination_number": 5.48, "oxygen_bond_angstrom": 2.221, "share_of_its_oxygens_on_Si": 0.5, "share_of_its_oxygens_on_Hf": 0.54}}, "Si_O_Si_bridges": 37, "oxygens_on_one_Si": 22, "O_O_bonds": 0}, "structure_from_the_learned_potentials": {"cell_angstrom": [10.5, 10.5, 29.0], "elements": "O O O O O O O O O Si O O Si Si O Si Si Si O O O O O O O Si O O O O O Si O O O O O O O O O O Si Si Si O Si O O O Si O O O Si Si O O Si Si Si O Si O Si Si O O Si O Si Si O Hf O O Hf Hf Hf O O Hf Hf O O O O Hf O O O O Hf Hf Hf Hf Hf O O O O Hf Hf O O O Hf O Hf O O O Hf Hf O O Hf O O Hf O Hf O O O Hf Hf O O O O O O Hf O O O O O O O O O O La Lu O O Lu O O O O Lu La O Lu O O Lu O O Lu O", "tags": "01101110110101000101001000100111001000011100110111111101000100000100111121112212122111121122111111222112222212221121222222121221111122122212111111111111111111111111", "positions_angstrom": [[2.528, 2.356, 7.698], [2.279, 7.719, 11.02], [7.234, 10.334, 9.74], [9.384, 2.866, 5.426], [1.399, 0.509, 12.103], [1.248, 1.987, 9.947], [8.414, 6.515, 14.139], [5.701, 1.542, 8.084], [3.641, 1.034, 14.741], [2.612, 8.439, 9.605], [9.777, 0.232, 5.695], [0.442, 5.971, 12.976], [1.121, 2.605, 8.472], [9.593, 6.852, 13.09], [4.651, 5.591, 5.156], [5.046, 5.304, 8.31], [5.757, 1.38, 6.471], [8.825, 0.162, 9.273], [10.267, 6.33, 7.511], [8.945, 0.468, 18.182], [6.161, 8.542, 7.813], [0.676, 4.146, 8.316], [5.353, 7.749, 17.814], [8.3, 8.687, 6.144], [2.06, 7.514, 8.296], [2.782, 2.344, 6.08], [4.95, 9.7, 13.564], [6.246, 7.569, 5.37], [6.214, 5.723, 7.278], [8.308, 1.686, 8.825], [1.828, 9.892, 9.64], [0.021, 3.171, 14.909], [2.756, 3.814, 5.392], [6.211, 10.37, 5.996], [6.347, 2.218, 10.644], [10.495, 1.789, 7.631], [9.468, 9.701, 8.15], [2.093, 6.323, 5.987], [4.251, 1.66, 5.858], [4.253, 8.889, 9.613], [9.892, 0.18, 10.473], [6.864, 7.357, 10.029], [6.706, 8.83, 6.316], [8.045, 3.649, 6.012], [6.492, 7.035, 16.825], [7.053, 4.942, 11.279], [3.29, 5.213, 5.974], [8.759, 7.0, 11.681], [10.362, 8.31, 13.295], [4.654, 6.59, 9.152], [3.699, 9.858, 14.635], [5.556, 4.142, 9.27], [2.3, 9.235, 13.999], [9.027, 3.581, 14.345], [1.117, 7.121, 7.025], [5.901, 3.848, 10.817], [1.428, 1.684, 5.431], [7.371, 4.934, 5.184], [9.78, 4.975, 8.277], [1.01, 0.476, 10.559], [6.162, 5.963, 5.673], [6.855, 2.518, 6.036], [9.676, 9.382, 6.579], [8.59, 4.231, 7.452], [10.389, 1.69, 5.999], [5.552, 7.943, 9.188], [3.717, 4.89, 7.505], [0.492, 8.458, 6.334], [7.901, 6.203, 10.587], [8.988, 5.492, 9.604], [6.768, 1.38, 9.298], [0.473, 7.372, 16.864], [3.558, 9.058, 23.844], [3.491, 3.964, 18.161], [6.956, 3.468, 16.317], [3.55, 2.786, 19.928], [1.809, 2.657, 23.414], [1.809, 7.906, 23.412], [0.258, 4.182, 18.351], [7.06, 6.617, 23.78], [6.839, 0.388, 15.989], [3.558, 5.242, 22.313], [5.309, 7.905, 23.412], [1.803, 0.148, 18.212], [10.136, 8.745, 16.647], [0.369, 4.087, 16.232], [7.164, 5.504, 20.212], [0.062, 10.492, 22.313], [0.136, 2.774, 19.903], [6.174, 2.446, 14.048], [0.056, 3.807, 23.837], [5.307, 9.372, 22.024], [1.862, 1.573, 19.716], [5.236, 1.484, 19.724], [5.548, 6.909, 19.695], [0.071, 9.734, 18.437], [6.829, 4.082, 18.272], [7.409, 6.06, 17.796], [0.06, 6.618, 23.78], [3.56, 1.367, 23.786], [1.809, 4.121, 22.022], [2.153, 5.001, 14.982], [1.869, 7.462, 12.937], [8.811, 9.376, 22.02], [1.811, 1.395, 21.832], [8.812, 6.647, 21.826], [8.809, 2.655, 23.407], [0.06, 9.059, 23.838], [8.794, 1.804, 19.75], [7.056, 3.806, 23.833], [5.305, 1.393, 21.826], [7.06, 1.366, 23.777], [8.765, 6.697, 19.558], [1.575, 6.958, 19.723], [5.309, 6.644, 21.828], [3.516, 4.169, 16.153], [5.307, 2.656, 23.407], [8.808, 4.124, 22.019], [8.814, 1.396, 21.824], [0.058, 5.241, 22.312], [1.811, 6.643, 21.829], [7.059, 10.49, 22.311], [8.825, 3.553, 18.388], [3.559, 3.808, 23.84], [10.341, 1.554, 15.127], [7.058, 5.241, 22.312], [3.559, 10.49, 22.318], [10.484, 5.509, 20.178], [7.295, 8.082, 19.565], [0.076, 0.298, 20.215], [3.557, 7.582, 19.811], [3.551, 0.19, 20.201], [1.812, 9.37, 22.02], [8.81, 7.908, 23.408], [7.037, 0.301, 20.14], [3.558, 6.616, 23.784], [0.059, 1.366, 23.784], [5.306, 4.122, 22.018], [1.64, 8.014, 17.924], [7.059, 9.057, 23.837], [6.937, 2.755, 19.815], [3.944, 9.277, 16.084], [10.304, 8.145, 19.726], [5.171, 2.76, 17.973], [7.107, 8.87, 14.27], [7.147, 4.678, 14.564], [1.794, 2.833, 18.051], [6.032, 6.259, 15.511], [7.072, 9.803, 18.027], [7.406, 8.316, 16.459], [2.085, 5.344, 18.696], [1.214, 6.695, 15.633], [8.595, 10.461, 13.688], [5.274, 1.803, 16.06], [4.523, 1.629, 12.656], [3.083, 6.155, 13.689], [3.56, 9.265, 18.145], [10.139, 6.297, 17.812], [5.168, 0.236, 18.119], [8.114, 1.62, 14.869], [1.327, 3.479, 14.0], [5.01, 5.192, 18.836], [0.288, 10.367, 13.784], [4.745, 3.754, 11.886]]}, "structure_after_r2SCAN": {"cell_angstrom": [10.5, 10.5, 29.0], "elements": "O O O O O O O O O Si O O Si Si O Si Si Si O O O O O O O Si O O O O O Si O O O O O O O O O O Si Si Si O Si O O O Si O O O Si Si O O Si Si Si O Si O Si Si O O Si O Si Si O Hf O O Hf Hf Hf O O Hf Hf O O O O Hf O O O O Hf Hf Hf Hf Hf O O O O Hf Hf O O O Hf O Hf O O O Hf Hf O O Hf O O Hf O Hf O O O Hf Hf O O O O O O Hf O O O O O O O O O O La Lu O O Lu O O O O Lu La O Lu O O Lu O O Lu O", "tags": "01101110110101000101001000100111001000011100110111111101000100000100111121112212122111121122111111222112222212221121222222121221111122122212111111111111111111111111", "positions_angstrom": [[2.528, 2.356, 7.698], [2.385, 7.631, 10.956], [7.253, 10.335, 9.746], [9.384, 2.866, 5.426], [1.48, 0.4, 12.079], [1.264, 1.962, 9.938], [8.672, 6.142, 13.99], [5.701, 1.542, 8.084], [3.841, 0.696, 14.566], [2.63, 8.426, 9.585], [9.777, 0.232, 5.695], [0.527, 5.715, 12.5], [1.121, 2.605, 8.472], [9.75, 6.603, 12.9], [4.651, 5.591, 5.156], [5.046, 5.304, 8.31], [5.757, 1.38, 6.471], [8.844, 0.163, 9.274], [10.267, 6.33, 7.511], [9.263, 0.149, 17.839], [6.161, 8.542, 7.813], [0.676, 4.146, 8.316], [5.718, 7.501, 17.513], [8.3, 8.687, 6.144], [2.06, 7.514, 8.296], [2.782, 2.344, 6.08], [5.159, 9.478, 13.223], [6.246, 7.569, 5.37], [6.214, 5.723, 7.278], [8.324, 1.669, 8.774], [1.825, 9.86, 9.614], [0.288, 2.915, 14.612], [2.756, 3.814, 5.392], [6.211, 10.37, 5.996], [6.409, 2.226, 10.599], [10.495, 1.789, 7.631], [9.468, 9.701, 8.15], [2.093, 6.323, 5.987], [4.251, 1.66, 5.858], [4.262, 8.911, 9.572], [9.912, 0.191, 10.464], [6.848, 7.343, 10.011], [6.706, 8.83, 6.316], [8.045, 3.649, 6.012], [6.818, 6.76, 16.495], [7.052, 4.923, 11.286], [3.29, 5.213, 5.974], [8.713, 7.026, 11.667], [10.56, 7.991, 13.246], [4.642, 6.594, 9.14], [3.958, 9.537, 14.349], [5.57, 4.149, 9.263], [2.541, 8.919, 13.775], [9.31, 3.322, 14.028], [1.117, 7.121, 7.025], [5.909, 3.823, 10.804], [1.428, 1.684, 5.431], [7.371, 4.934, 5.184], [9.78, 4.975, 8.277], [1.034, 0.446, 10.555], [6.162, 5.963, 5.673], [6.855, 2.518, 6.036], [9.676, 9.382, 6.579], [8.59, 4.231, 7.452], [10.389, 1.69, 5.999], [5.541, 7.942, 9.177], [3.717, 4.89, 7.505], [0.492, 8.458, 6.334], [7.885, 6.195, 10.568], [8.982, 5.48, 9.604], [6.798, 1.371, 9.269], [0.814, 7.088, 16.474], [3.882, 8.724, 23.494], [3.828, 3.65, 17.889], [7.27, 3.167, 16.024], [3.862, 2.488, 19.625], [2.133, 2.324, 23.064], [2.133, 7.573, 23.061], [0.585, 3.873, 18.036], [7.385, 6.283, 23.43], [7.095, 0.112, 15.671], [3.882, 4.909, 21.963], [5.633, 7.572, 23.062], [2.117, -0.169, 17.86], [10.551, 8.506, 16.217], [0.698, 3.834, 15.918], [7.499, 5.194, 19.863], [0.386, 10.159, 21.963], [0.46, 2.46, 19.58], [6.347, 2.183, 13.776], [0.381, 3.474, 23.487], [5.632, 9.039, 21.674], [2.181, 1.248, 19.373], [5.569, 1.17, 19.397], [5.891, 6.616, 19.37], [0.388, 9.432, 18.083], [7.163, 3.787, 17.974], [7.72, 5.772, 17.462], [0.384, 6.285, 23.43], [3.884, 1.034, 23.436], [2.134, 3.788, 21.672], [2.516, 4.614, 14.76], [2.02, 7.1, 12.818], [9.135, 9.043, 21.67], [2.135, 1.061, 21.482], [9.136, 6.314, 21.476], [9.133, 2.322, 23.057], [0.384, 8.726, 23.488], [9.121, 1.495, 19.408], [7.38, 3.472, 23.483], [5.63, 1.06, 21.476], [7.384, 1.033, 23.427], [9.095, 6.405, 19.205], [1.905, 6.651, 19.366], [5.633, 6.311, 21.478], [3.912, 3.714, 15.85], [5.631, 2.322, 23.057], [9.132, 3.791, 21.669], [9.138, 1.063, 21.474], [0.382, 4.908, 21.962], [2.136, 6.31, 21.478], [7.383, 10.156, 21.961], [9.154, 3.252, 18.066], [3.883, 3.475, 23.49], [10.572, 1.326, 14.949], [7.382, 4.908, 21.962], [3.883, 10.157, 21.967], [10.821, 5.198, 19.817], [7.651, 7.781, 19.231], [0.406, -0.02, 19.86], [3.881, 7.279, 19.462], [3.874, -0.125, 19.853], [2.136, 9.037, 21.67], [9.134, 7.575, 23.058], [7.336, -0.019, 19.776], [3.883, 6.283, 23.434], [0.383, 1.033, 23.434], [5.63, 3.789, 21.667], [1.976, 7.689, 17.552], [7.384, 8.724, 23.487], [7.278, 2.45, 19.516], [4.308, 8.859, 15.735], [10.649, 7.839, 19.374], [5.519, 2.478, 17.718], [7.315, 8.626, 13.91], [7.37, 4.401, 14.277], [2.122, 2.529, 17.736], [6.249, 5.974, 15.235], [7.362, 9.528, 17.646], [7.744, 8.021, 16.103], [2.416, 5.052, 18.314], [1.545, 6.395, 15.229], [8.863, 10.18, 13.468], [5.516, 1.536, 15.798], [4.538, 1.481, 12.488], [3.298, 5.739, 13.374], [3.888, 8.937, 17.799], [10.464, 6.04, 17.437], [5.446, -0.035, 17.754], [8.35, 1.376, 14.564], [1.624, 3.183, 13.71], [5.329, 4.916, 18.514], [0.528, 10.022, 13.787], [4.739, 3.661, 11.842]]}, "run_times": ["melt and quench of 2 cells with the learned potential PET-MAD, 64 runs (164 atoms): 2,063 to 4,478 s each on 4 vCPUs (AMD EPYC, Intel Xeon).", "r²SCAN relaxation, 128 runs (164 atoms): 134 to 1,118 s each on 16 vCPUs (AMD EPYC, Intel Xeon).", "HSE06 single point, 4 runs (164 atoms): 460 to 933 s each on 16 vCPUs (AMD EPYC, Intel Xeon)."]}